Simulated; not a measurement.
{"subject": "Segregation of Mg to the coincidence interface of Mo(110) with β-Si3N4(0001)", "series": ["Guests at the coincidence interface of Mo(110) with β-Si3N4(0001), in which the guest changes", "Mg at the interfaces of Mo (bcc), in which the other material or the faces that meet changes"], "method": "Plane-wave PAW r²SCAN, at a cutoff of 510 eV, with no spin–orbit coupling, zero-point energy or entropy. The periodic cell has 202 sites and one guest for every 1.05 nm² of the interface, 7.7 Å from its images. Its size is fixed, and its second interface, whose atoms are held, is 13.0 Å away across the Mo. The learned potential PET-MAD proposed forms at the interface from 45 starts. r²SCAN relaxed 7 of those forms, mostly the likeliest to be lowest. The perfect crystal, in a cell of 128 sites, was searched likewise. The starts had the guest both on sites and in holes, and an atom that it replaces goes to the perfect crystal. One of the forms at the interface came instead from our search for this guest's hops. A guest beside a vacancy wasn't tried, and a large one may lie lower there. Nor was it tried on the sites of the Si3N4 or inside that, where it may lie lower. Relaxations ran to 0.015 eV/Å, looser than the program's default, on 3 k-points with a Gaussian smearing of 0.25 eV. Each energy is a single point on 24 k-points, at a smearing of 0.15 eV, with a search for lower electronic states, extrapolated to no smearing. In those the program solves a few k-points and interpolates to the rest, which isn't its default, and the search's trials take a coarser mesh. The other cells' meshes are about as dense. The other methods are such single points on r²SCAN's lowest structures, scaled to their own volume of Mo: PBEsol (480 eV, lengths × 0.9932) and RPBE (480 eV, lengths × 1.008). Neighbours are an element's atoms up to 1.25 times as far as its nearest. A segregation energy is a form's energy less that of the guest's lowest form in the perfect crystal, so a negative one means that the interface binds it. Whether the guest would dissolve or precipitate isn't tested.", "known_errors": "In our tests on 6 cases at interfaces, twice the area moved the lowest segregation energy by 0.04 eV on average (8% of the mean size, and at most 0.11 eV), and the change in the work of separation by 0.07 eV on average (8% of the mean size, and at most 0.18 eV). Harder searches on other potentials found a form over 0.05 eV lower, in the bulk or at the interface, in none of 20 random cases, and on the faces in 4 of 20. None of those tests had a compound wire or SiO2. ", "lab_check": "Too few measurements could be compared to pass or fail our segregation energies at interfaces. Against the only one, a loosely measured enthalpy at Al's interface with Al₂O₃, r²SCAN bound the guest too weakly, by 57% of the measured size.", "clean_interface": {"method": "r²SCAN", "surface_cells_of_wire_and_partner": [15, 2], "angle_between_their_shortest_lattice_vectors_deg": 19.5, "wire_strain_percent": 0, "partner_principal_strains_percent": [3.6, 1.5], "wire_thickness_A": 13.0, "partner_thickness_A": 12.1, "wire_atoms_in_a_full_layer": 15, "wire_atoms_added_at_the_interface": 0, "wires_outer_layers": [{"atoms": 15, "spacing_from_the_partners_first_layer_A": 1.93}], "pairs_across_the_interface": {"Mo-N": {"shortest_A": 2.11, "within_2.7_A": {"pairs_per_nm2": 15.2, "mean_A": 2.3}}, "Mo-Si": {"shortest_A": 2.39, "within_3.18_A": {"pairs_per_nm2": 18.0, "mean_A": 2.68}}}, "work_of_separation_J_m2": 3.3, "parted_face": "The faces keep the interface's own arrangement or number of atoms, so they aren't both perfect.", "work_of_adhesion_against_a_perfect_face_J_m2": 3.16, "work_of_parting_one_layer_within_the_wire_J_m2": 5.85, "found_by": "learned potentials' searches over translations and the number of the wire's atoms, with the lowest forms relaxed in r²SCAN. The orientation and termination were chosen, and the interface was kept sharp."}, "doubts": ["Some of these results are doubtful; see the notes after them."], "in_the_perfect_crystal": [{"form": "in place of Mo", "r²SCAN": {"site_without_the_guest": {"neighbours": "14 Mo at a mean 2.91 Å", "Voronoi_volume_A3": 15.6}, "guest_to_neighbours_A": {"Mo": [2.78, 2.78, 2.78, 2.78, 2.78, 2.78, 2.78, 2.78, 3.12, 3.12, 3.12, 3.12, 3.12, 3.12]}, "guest_Voronoi_volume_A3": 16.1, "largest_move_of_the_host_A": 0.05, "guest_Bader_charge_e": 1.57}}], "at_the_interface": [{"form": "interstitial, 1.3 Å from the plane, towards the Si3N4", "such_places_per_nm2": 0.95, "r²SCAN": {"nearest_site_of_the_clean_cell_A": 2.16, "guest_to_neighbours_A": {"N": [2.13, 2.29, 2.36], "Mo": [2.67, 2.92, 3.11], "Si": [2.7, 2.74, 2.79, 2.9, 3.03, 3.35]}, "guest_Voronoi_volume_A3": 15.1, "largest_move_of_the_host_A": 0.19, "guest_Bader_charge_e": 1.66, "segregation_energy_eV": -1.38}}, {"form": "interstitial, 1.5 Å from the plane, towards the Si3N4", "such_places_per_nm2": 0.95, "r²SCAN": {"nearest_site_of_the_clean_cell_A": 2.56, "guest_to_neighbours_A": {"N": [2.19, 2.29, 2.47, 2.48, 2.69, 2.72], "Si": [2.81, 2.86, 2.89, 2.89, 2.92, 2.95], "Mo": [2.97, 3.01, 3.04]}, "guest_Voronoi_volume_A3": 14.8, "largest_move_of_the_host_A": 0.51, "guest_Bader_charge_e": 1.71, "segregation_energy_eV": -1.25}}, {"form": "in place of Mo, 0.9 Å from the plane (the roomiest site)", "such_places_per_nm2": 0.95, "r²SCAN": {"site_without_the_guest": {"neighbours": "9 Mo at a mean 2.86 Å, 1 N at a mean 2.64 Å and 4 Si at a mean 3.57 Å", "Voronoi_volume_A3": 16.9}, "guest_off_that_site_A": 0.35, "guest_to_neighbours_A": {"N": [2.45], "Mo": [2.77, 2.8, 2.87, 2.9, 3.03, 3.08, 3.17, 3.26, 3.36], "Si": [2.94, 3.38, 3.39, 3.64]}, "guest_Voronoi_volume_A3": 18.0, "largest_move_of_the_host_A": 0.16, "guest_Bader_charge_e": 1.57, "segregation_energy_eV": -1.17}}, {"form": "in place of Mo, 0.8 Å from the plane", "such_places_per_nm2": 0.95, "r²SCAN": {"site_without_the_guest": {"neighbours": "1 N at a mean 2.12 Å and 10 Mo at a mean 2.93 Å", "Voronoi_volume_A3": 15.9}, "guest_off_that_site_A": 0.33, "guest_to_neighbours_A": {"N": [2.16, 2.69], "Mo": [2.81, 2.86, 2.88, 2.9, 2.97, 3.08, 3.1, 3.16, 3.49, 3.49], "Si": [2.95, 3.21, 3.43, 3.63]}, "guest_Voronoi_volume_A3": 16.8, "largest_move_of_the_host_A": 0.16, "guest_Bader_charge_e": 1.61, "segregation_energy_eV": -0.95}}, {"form": "in place of Mo, 0.9 Å from the plane", "such_places_per_nm2": 0.95, "r²SCAN": {"site_without_the_guest": {"neighbours": "2 N at a mean 2.40 Å, 2 Si at a mean 2.63 Å and 10 Mo at a mean 2.96 Å", "Voronoi_volume_A3": 14.8}, "guest_to_neighbours_A": {"N": [2.15, 2.58], "Si": [2.65, 2.93, 3.28], "Mo": [2.79, 2.9, 2.9, 2.91, 2.91, 2.94, 3.02, 3.2, 3.22, 3.36]}, "guest_Voronoi_volume_A3": 15.9, "largest_move_of_the_host_A": 0.5, "guest_Bader_charge_e": 1.61, "segregation_energy_eV": -0.83}}, {"form": "in place of Mo, 0.9 Å from the plane", "such_places_per_nm2": 0.95, "r²SCAN": {"site_without_the_guest": {"neighbours": "1 N at a mean 2.41 Å, 10 Mo at a mean 2.90 Å and 1 Si at a mean 2.70 Å", "Voronoi_volume_A3": 15.9}, "guest_to_neighbours_A": {"N": [2.37], "Si": [2.71, 3.36], "Mo": [2.78, 2.86, 2.89, 2.89, 2.9, 2.92, 3.1, 3.12, 3.16, 3.36]}, "guest_Voronoi_volume_A3": 17.0, "largest_move_of_the_host_A": 0.2, "guest_Bader_charge_e": 1.58, "segregation_energy_eV": -0.76}}], "lowest_form": {"segregation_energy_eV": {"r²SCAN": -1.38, "PBEsol": -1.31, "RPBE": -1.09}, "agreement": "The methods agree on the sign. In r²SCAN, PBEsol and RPBE the interface binds the guest. They span 0.29 eV, or 21% of the largest."}, "cohesion": {"method": "The cell is parted between its two materials by 13 Å of vacuum, with a dipole correction, and relaxed. The change in the work of separation is the guest's energy on the faces less that in its lowest form at the interface (Rice and Wang's measure), so a positive one strengthens it and a negative one embrittles it. This is ideal brittle parting, with no plasticity, and it matters only as far as the guest gathers there. r²SCAN relaxed 5 of the potential's forms on the faces. The two materials stay joined at the cell's second interface.", "lab_check": "This sort missed its lab check, of the sign of a guest's effect on adhesion. With the guest in the lowest form that counted on either face, r²SCAN (in some cases r²SCAN+rVV10) had the right sign in 12 of 13 cases where it lowers a measured adhesion, and in 6 of 11 where it raises one (3 of 11 before we found values on oxides' faces unsound, and stopped counting them). With the guest kept on the wire's face those were 9 of 13 and 9 of 11. Most of the measurements are loose, and a bare face can be far more reactive than a real one.", "doubts": ["Some of these results are doubtful; see the notes after them."], "with_the_guest_on_the_face_of_the_wire": {"form": "in place of Mo, 0.4 Å beyond the outermost plane of the face of Mo", "r²SCAN": {"site_without_the_guest": {"neighbours": "10 Mo at a mean 2.87 Å"}, "guest_off_that_site_A": 0.44, "guest_to_neighbours_A": {"Mo": [2.88, 2.89, 2.9, 2.9, 3.02, 3.02, 3.15, 3.15, 3.36, 3.37]}, "largest_move_of_the_host_A": 0.13, "guest_Bader_charge_e": 1.42, "change_in_work_function_eV": -0.02, "segregation_energy_eV": -1.24}, "change_in_work_of_separation_eV_per_guest": {"r²SCAN": 0.14, "PBEsol": 0.03, "RPBE": -0.07}}, "with_the_guest_on_the_face_of_the_other_material": {"form": "added, in the outermost plane of the face of Si3N4", "r²SCAN": {"guest_to_neighbours_A": {"N": [2.0, 2.15, 2.3], "Si": [2.52, 2.79]}, "largest_move_of_the_host_A": 0.68, "guest_Bader_charge_e": 1.69, "change_in_work_function_eV": -0.65}}, "notes_on_the_results": {"doubts": ["So its faces are metastable, and the value of a guest that disturbs them is unsure by up to about 0.9 eV.", "The bare Si3N4 is rough and soft. "]}}, "structure": {"about": "The lowest form at the interface, relaxed in r²SCAN, in Å, from the guest outwards. The interface is normal to z.", "cell": [[0.0, 7.718, 0.0], [-13.643, 0.0, 0.0], [-1.589, -1.195, 25.086]], "atoms": "Mg 0.00 0.00 0.00; N -0.07 1.78 1.17; N 2.11 0.84 -0.31; N -2.27 0.06 -0.63; Mo -1.02 -0.88 -2.30; Si 1.75 1.71 1.14; Si -1.36 -2.35 -0.39; Si -0.59 2.72 -0.26; Si 2.76 -0.85 -0.30; N 2.14 -1.59 1.18; Mo 0.81 1.69 -2.24; N -1.97 -1.91 1.18; Si -2.83 -0.40 0.99; Mo 1.68 -0.92 -2.46; Mo -2.02 1.63 -2.09; Si -1.19 1.83 2.54; N 0.03 -3.37 -0.02; N -2.27 0.44 2.47; N 2.13 0.82 2.58; Si 1.24 -3.08 1.19; N -2.30 3.00 -0.44; Si 2.83 -0.80 2.61; N 0.25 -3.05 2.63; Si -1.51 -2.86 2.57; Mo 0.09 -3.45 -2.36; N 2.35 3.31 1.08; Mo -3.75 -0.69 -2.08; N -0.19 1.78 3.97; Mo 3.49 1.69 -2.27; Mo -0.15 0.49 -4.48; N 4.50 -0.66 -0.16; Si 1.58 1.66 3.99; N -2.23 3.25 2.47; N -4.57 -0.64 0.91; Si -2.76 -0.42 3.94; Mo 2.72 -3.37 -2.25; N -2.01 -2.02 4.00; Mo -2.83 -3.39 -2.16; N 2.31 -1.63 4.04; Si -4.05 2.86 -0.32; Mo 0.80 -2.14 -4.52; Mo 4.47 -0.79 -2.42; N -4.56 2.12 1.16; Si 1.26 -3.04 4.05; Mo 2.62 0.46 -4.53; N 4.76 1.86 1.19; Si 5.16 0.97 -0.25; Mo -1.96 -2.12 -4.43; N 4.58 -0.63 2.58; Mo -2.86 0.43 -4.46; Mo -1.03 3.03 -4.45; Si 4.11 3.48 1.09; Mo -4.70 1.77 -2.45; N -4.62 -3.19 -0.32; Si -4.01 3.03 2.53; N 2.30 3.26 4.00; Mo 1.73 2.99 -4.47; N 4.56 -3.36 -0.30; Si -5.22 -2.27 1.03; Si -5.66 0.76 1.01; Si -1.19 1.81 5.41; N -2.24 0.39 5.39; N 2.09 0.81 5.42; Si 5.30 0.99 2.60; N -4.52 -0.62 3.92; Si 5.67 -2.00 -0.26; Mo 3.54 -2.16 -4.50; N -4.73 -3.08 2.52; Si 2.85 -0.78 5.48; N 0.26 -3.00 5.47; N 4.58 -3.43 2.57; Si -1.52 -2.87 5.46; N -4.50 2.20 3.99; Si 5.65 -2.04 2.59; Mo -3.74 3.03 -4.44; N 4.83 1.85 4.03; Si 4.07 3.44 4.01; N -2.23 3.23 5.42; Mo -4.68 -2.13 -4.39; N -6.75 0.69 -0.36; Mo 5.37 -3.52 -2.27; Mo -1.02 -0.83 -6.70; Mo -6.44 -0.74 -2.19; Si -5.57 0.80 3.95; Mo -5.62 -3.33 -2.18; Si -5.24 -2.23 3.96; Mo 6.29 1.77 -2.33; Mo 0.79 1.74 -6.71; Mo 1.70 -0.84 -6.72; Mo 4.44 3.01 -4.49; Mo 5.36 0.46 -4.51; N -0.18 1.81 6.83; N 6.67 -2.08 1.16; N -6.59 0.80 2.53; Mo -1.94 1.74 -6.69; Mo -5.58 0.40 -4.51; N 4.61 -0.61 5.50; Si 1.59 1.69 6.82; Si -2.75 -0.45 6.84; Si -3.99 3.03 5.44; N 2.33 -1.60 6.92; N -2.03 -2.05 6.91; Mo -0.12 -3.42 -6.70; Si 1.26 -3.00 6.90; Si 5.33 1.00 5.47; Mo -3.74 -0.83 -6.69; Mo 3.53 1.73 -6.72; N -4.75 -3.09 5.40; N 4.59 -3.44 5.44; Mo 2.61 -3.42 -6.71; N 2.31 3.30 6.90; Mo 6.26 -2.14 -4.48; Mo -2.84 -3.39 -6.67; Mo 4.44 -0.83 -6.72; Si 5.66 -2.03 5.48; N -4.51 -0.64 6.86; N -7.00 -2.06 4.02; Mo -4.65 1.75 -6.70; Mo -6.49 3.04 -4.53; N -4.47 2.17 6.87; N -6.55 0.83 5.41; N -2.17 0.38 8.25; N 2.16 0.86 8.22; Si -1.14 1.81 8.30; N 4.83 1.85 6.91; Si 4.09 3.45 6.89; N 0.23 -2.96 8.30; Si -5.56 0.79 6.85; Si 2.85 -0.74 8.37; Si -5.23 -2.25 6.85; Mo -0.12 0.46 -8.94; Si -1.54 -2.89 8.41; Mo 0.80 -2.12 -8.94; Mo 5.34 -3.41 -6.72; N -2.21 3.21 8.40; Mo 2.62 0.44 -8.93; Mo -5.55 -3.40 -6.68; Mo 6.27 1.75 -6.71; Mo -1.93 -2.11 -8.92; Mo -2.84 0.46 -8.91; Mo -1.02 3.04 -8.92; Mo 1.70 3.01 -8.94; N 4.61 -0.62 8.51; Si -3.96 2.97 8.36; N -0.06 1.88 9.61; Mo 3.52 -2.12 -8.93; Mo 7.17 -0.83 -6.68; Si 1.64 1.73 9.61; Si 5.29 1.00 8.40; N -4.71 -3.16 8.25; N -6.99 -2.04 6.91; Si -2.73 -0.39 9.69; N 4.64 -3.40 8.28; Mo -3.73 3.04 -8.91; N 2.20 -1.43 9.82; Si 1.20 -2.87 9.72; Mo -4.66 -2.12 -8.91; N -2.06 -2.12 9.92; Si 5.70 -2.02 8.41; Mo 5.34 0.45 -8.94; Mo 4.44 3.01 -8.94; Mo -5.56 0.47 -8.93; N -6.59 0.81 8.27; N 2.36 3.38 9.78; N -4.46 -0.68 9.61; N -4.40 2.02 9.76; N 4.70 1.90 9.76; Mo 6.26 -2.12 -8.91; Si -5.57 0.70 9.68; Si -5.12 -2.31 9.69; Mo -1.02 -0.83 -11.15; Mo 0.79 1.74 -11.12; Mo 1.71 -0.85 -11.18; Si 4.16 -4.15 9.77; Mo -1.93 1.80 -11.16; Mo 1.06 -0.72 11.69; Mo -3.76 -0.81 -11.14; Mo -0.03 1.73 11.67; Mo 7.18 3.02 -8.91; Mo 3.54 1.71 -11.24; Mo -1.63 -0.77 11.81; Mo 4.44 -0.82 -11.14; Mo -0.12 4.32 -11.22; Mo -2.69 1.81 11.66; N -6.86 -2.02 9.80; Mo -0.79 -3.23 11.69; Mo 3.68 -0.96 11.57; Mo 2.96 1.85 11.67; Mo 2.61 4.26 -11.14; Mo -4.65 1.79 -11.15; Mo -2.83 4.36 -11.14; Mo 1.88 -3.51 11.94; Mo -3.51 -3.19 11.67; Mo -4.49 -0.67 11.87; Mo 6.28 1.75 -11.22; Mo 5.38 4.27 -11.08; Mo -5.34 2.06 11.74; Mo 5.67 1.81 11.63; Mo -5.55 4.32 -11.10; Mo 7.19 -0.75 -11.10; Mo 4.68 -3.29 12.00; Mo -6.29 -3.23 11.76; Mo -7.22 -0.75 11.65"}, "notes_on_the_results": {"doubts": ["Some forms at the interface were set aside, since their host stayed below the clean cell's energy without the guest. So that cell isn't its own lowest form."]}, "run_times": ["relaxations with the learned potential PET-MAD, which propose the guest's sites, 3 runs (128 to 202 atoms): 144 to 420 s each on 16 vCPUs (AMD EPYC, Intel Xeon).", "r²SCAN relaxation, 16 runs (128 to 203 atoms): 151 to 1,626 s each on 8 vCPUs (AMD EPYC, AMD EPYC 9755, Intel Xeon).", "r²SCAN single point, with a search for lower electronic states, in the DFT code, 2 runs (128 to 202 atoms): 35 to 65 s each on one H200.", "r²SCAN single point, with a search for lower electronic states, in the DFT code, 5 runs (128 to 203 atoms): 48 to 149 s each on one H100.", "PBEsol stresses of the perfect crystal, for its lattice, in the DFT code (1 atoms): 5 s on 16 vCPUs (AMD EPYC).", "PBEsol single point, with a search for lower electronic states, in the DFT code, 2 runs (128 atoms): 269 to 489 s each on 16 vCPUs (AMD EPYC, Intel Xeon).", "RPBE stresses of the perfect crystal, for its lattice, in the DFT code (1 atoms): 4 s on 16 vCPUs (AMD EPYC).", "RPBE single point, with a search for lower electronic states, in the DFT code, 5 runs (128 to 203 atoms): 19 to 61 s each on one H100.", "RPBE single point, with a search for lower electronic states, in the DFT code (128 atoms): 164 s on 16 vCPUs (AMD EPYC).", "r²SCAN single point, with a search for lower electronic states, in the DFT code, 6 runs (202 to 203 atoms): 1,003 to 5,100 s each on 16 vCPUs (AMD EPYC, Intel Xeon).", "PBEsol single point, with a search for lower electronic states, in the DFT code, 6 runs (202 to 203 atoms): 24 to 71 s each on one H100.", "RPBE single point, with a search for lower electronic states, in the DFT code, 2 runs (202 atoms): 27 to 33 s each on one H200.", "r²SCAN relaxation (202 atoms): 18 s on one H200.", "r²SCAN relaxation, 10 runs (201 to 203 atoms): 18 to 34 s each on one H100."]}